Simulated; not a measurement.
{"formula": "Ag2Te", "space_group": "P-3m1", "property": "a calculation that gave no result", "of": {"calculation": "an absorption spectrum with spin–orbit coupling", "settings": {"gap": "HSE06", "wavelength": 589, "thickness": 500}}, "method": {"name": "an absorption spectrum with spin–orbit coupling, for the crystal as relaxed in r²SCAN+rVV10", "program": "dft"}, "notes": ["The remaining notes are on the crystal's structure and ground state.", "The ground state's two gaps alone don't show whether spin–orbit coupling has inverted the bands.", "r²SCAN+rVV10 puts Cu's and Ag's filled d levels too high, so such a compound's gap is typically 0.6 to 1.1 eV too narrow, and can close.", "With spin–orbit coupling a gap in r²SCAN+rVV10 is usually too narrow, unless the bands are inverted, so it needn't be nearer the real one than the gap without."], "structure": {"cell": {"a": 4.694, "c": 7.403}, "sites": [["Ag", "2c", 0, 0, 0.2078], ["Ag", "2d", "1/3", "2/3", 0.0799], ["Te", "2d", "1/3", "2/3", 0.6963]], "relaxed_in": "r²SCAN+rVV10", "starting_structure": "a calculated one from the Alexandria database"}, "ground_state": {"method": "r²SCAN+rVV10", "program": "dft", "energy_above_hull_meV_per_atom": 15, "magnetic_order": "none"}, "notes_on_the_results": {"notes": ["With spin–orbit coupling r²SCAN's bands have no gap, against 0.14 eV without it, and a metal's spectrum with the coupling hasn't been set up here.", "The remaining notes are on the crystal's structure and ground state.", "The crystal's relaxation began in space group C2/m with 6 atoms in the primitive cell, and ended within 0.03 Å of the higher symmetry of space group P-3m1.", "The crystal lies 15 meV per atom above another structure of this formula, a measured one (COD 2001429) in space group P2_1/c."]}, "run_times": {"this_calculation": ["r²SCAN single point, 2 runs (6 atoms): 6 s (60 k-points) and 15 s (300 k-points) on 4 vCPUs (AMD EPYC).", "r²SCAN single point with band energies, 2 runs (6 atoms, 180 k-points): 11 s (bands at 23 k-points) and 23 s (bands at 216 k-points) on 4 vCPUs (AMD EPYC).", "r²SCAN+SOC single point with band energies (6 atoms, 96 k-points, with a search for the band edges over many further k-points): 17 s on 16 vCPUs (AMD EPYC).", "Together these used 8.2 vCPU-minutes."]}}